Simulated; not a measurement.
{"fragment": "CH2N", "formula": "CH2N", "face": "γ-TiAl(110)", "about": "Part of a network of reactions for the thermal atomic layer deposition of TiAl on itself. The slab was cut from the crystal at rev-vdW-DF2's lattice (a = 2.808, c = 4.064 Å), and is 8.4 Å thick, with its lowest 57% of atoms held and Al outermost. Its indices are those of the usual four-atom cell, whose a is √2 times that one. In rev-vdW-DF2 it had the lowest surface energy, by only 1 to 3%, of 8 endings of 5 low-index faces that aren't polar, each in its smallest cell, at chemical potentials midway between those of the film's equilibria with its two neighbouring solids. In rev-vdW-DF2's tests of this slab with Cl, CO and an adatom, a finer k-mesh than the energies' moved an energy of adsorption by up to 0.02 eV (1.3%), a wider cell (where the site was the same) by 0.02 eV (1.4%), and more held layers by 0.09 eV (6.0%), where the percentages are of those energies' mean size. The film is taken to be this form of the crystal, though it may grow in another, or be amorphous. The clean slab has no moment in rev-vdW-DF2, but r²SCAN+rVV10 has a magnetic state that is 5 meV an atom lower, which isn't used.", "method": "Plane-wave PAW DFT. rev-vdW-DF2 made the structures and vibrations, from starts that learned potentials proposed, and r²SCAN+rVV10, optB88-vdW and RPBE are single points on those structures. optB88-vdW is close kin to rev-vdW-DF2, so their agreement shows little, and RPBE has no dispersion, so it binds large fragments too weakly. A star marks what is adsorbed. Each fragment is alone in its cell on a clean face, where a film that grows is crowded and rough. Energies are electronic, with no zero-point energy unless they say so. The slab is Al48Ti36, with its lowest 48 atoms held, in a cell of 1.37 nm² by 22.5 Å, with a dipole correction. Its k-mesh is 2×2 shifted for structures and 3×3 for energies, which are extrapolated from a Gaussian smearing of 0.2 eV. Each energy had a search for lower electronic states. rev-vdW-DF2's also tested for a magnet, and the other methods have spin only where it found one. Free molecules and solids were relaxed in rev-vdW-DF2 too, in cells and meshes of their own, and each method has one cutoff for them and the slab. Atoms count as bonded within 1.22 times the sum of their covalent radii plus 0.1 Å, and hollows of different stacking aren't told apart. Wavenumbers are with the slab held still, so by the reduced mass the stretch of a bond to one of its atoms is too low, by up to about half where that atom is much the lighter.", "search": "The learned potential PET-MAD relaxed 40 starts, which were made by docking it at random sites. It then tried 16 changes to the lowest. Another learned potential relaxed 96 more starts. DFT relaxed 3 of the proposed structures.", "known_errors": ["Against 9 binding energies of H, O and small molecules on Ru, Rh and Ir, derived from measurements, the mean absolute error was 0.33 eV (29% of the mean size) in rev-vdW-DF2, 0.49 (43%) in r²SCAN+rVV10, 0.33 (29%) in optB88-vdW and 0.29 (25%) in RPBE. In rev-vdW-DF2, all of them were too strong. RPBE's error is mostly that of NH₃ and two alkanes, which it binds too weakly or not at all. In rev-vdW-DF2, 7 differences between them of over 0.2 eV (0.61 on average) were 25% off, and 100% had the right sign. So rev-vdW-DF2 missed our pass mark (0.2 eV and 25%, with differences under 50% off and 85% right in sign). Trends between faces are barely tested. No measured case had a halogen, a precursor or a large ligand, or was on Mo or a compound.", "A random 75 early fragments were searched again, about three times as hard and from another seed. In rev-vdW-DF2 that found a state over 0.1 eV lower (3% of a mean formation energy) in 6 of them, by at most 0.8 eV. The larger ones among them had had about 50 to 65 starts on PET-MAD, where later ones have 112."], "formation_energy_eV": {"reaction": "CH4(g) + NH3(g) → CH2N* + 2.5 H2(g)", "rev-vdW-DF2": 0.3, "r²SCAN+rVV10": 0.5, "optB88-vdW": 0.18, "RPBE": 1.15, "range": "0.97 eV, 182% of their mean size (0.32 eV without RPBE)", "signs": "agree"}, "in_rev-vdW-DF2": {"bonded": "C to 1 Al; N to 2 Al and 2 Ti", "bonds_to_the_slab_Å": {"C1–Al(s)": [2.02], "N4–Al(s)": [2.02, 2.3], "N4–Ti(s)": [2.03, 2.03]}, "own_bonds_Å": {"C1–H2": 1.1, "C1–H3": 1.1, "C1–N4": 1.47}, "bader_charge_e": -1.96, "bader_charges_e": {"C1": -0.27, "H2": -0.0, "H3": -0.0, "N4": -1.68}, "work_function_eV": {"clean": 4.29, "with_it": 4.22}, "d_band_centre_of_the_bonded_atoms_when_clean_eV": 1.13, "largest_move_of_a_slab_atom_Å": 0.4, "poses_and_their_eV_above_it_on_the_structures_mesh": [["C to 1 Al; N to 2 Al and 2 Ti", 0.0], ["C to 1 Ti; N to 2 Al and 1 Ti", 0.33]], "structure_Å": "C1 0.00 0.00 1.50; H2 0.22 0.91 2.09; H3 0.22 -0.91 2.09; N4 0.64 0.00 0.18; Al(s) -1.65 0.01 0.33; Ti(s) 0.59 -1.40 -1.29; Ti(s) 0.58 1.40 -1.29; Al(s) 2.66 0.00 0.08"}, "run_times": ["a search for a fragment's poses with the learned potential PET-MAD (88 atoms): 196 s on 16 vCPUs (AMD EPYC).", "relaxations with a learned potential, and not DFT (88 atoms): 11 s on one shared H100.", "rev-vdW-DF2 relaxation of a slab, 4 runs (84 to 88 atoms): 24 to 79 s each on 16 vCPUs (AMD EPYC, Intel Xeon).", "rev-vdW-DF2 single point on a slab, with a search for lower electronic states, 3 runs (84 to 88 atoms): 16 to 283 s each on 16 vCPUs (AMD EPYC).", "r²SCAN+rVV10 single point on a slab, with a search for lower electronic states, 2 runs (84 to 88 atoms): 80 to 236 s each on 16 vCPUs (AMD EPYC, Intel Xeon).", "optB88-vdW single point on a slab, with a search for lower electronic states, 2 runs (84 to 88 atoms): 35 to 51 s each on 16 vCPUs (AMD EPYC).", "RPBE single point on a slab, with a search for lower electronic states, 2 runs (84 to 88 atoms): 23 to 110 s each on 16 vCPUs (AMD EPYC, Intel Xeon).", "rev-vdW-DF2 force constants of an adsorbate by finite differences in the DFT code (88 atoms): 294 s on 16 vCPUs (AMD EPYC)."]}